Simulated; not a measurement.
{"series": "Permittivity and gap: Ruddlesden–Popper A₃Zr₂O₇, as a (001) film at +2% biaxial strain", "what_changes": "A", "about": "These values are gathered from the members' own records, and the series may have further members that aren't given here. A pair of members is compared in the methods that have both. The methods disagree on it if two put it in opposite orders, each by more than any stated margin, and it's otherwise too close to tell if one is within that margin. Signs are counted likewise. A percentage is null where the mean size is within the margin. Agreement between methods doesn't show that they're right.", "quantities": [{"quantity": "1000 over the static permittivity normal to the film", "methods_and_checks": ["DFT in VASP at 0 K, in small ordered cells, from structures that the learned potential PET-MAD proposed. Each functional has its own relaxations. A ferroelectric cell's permittivity is that of one frozen domain. So a dopant or strain that makes it more polar can lower it here, and yet raise it at room temperature, by bringing the Curie point nearer. No such permittivity has a check against measurements. Of the checks against measurements that bear on such cells, r²SCAN+rVV10 passed 2 and missed 1, as the members' records say."], "members": [{"member": "Ba", "note": "Its own record lists a doubt.", "r²SCAN+rVV10": 46.6, "PBEsol": 43.9, "LDA": 46.6}, {"member": "Ca", "note": "By formal charges, its ions' shifts give a polarisation in µC/cm² of 15.6 in r²SCAN+rVV10, 16.1 in PBEsol and 16.4 in the LDA. Its own record lists a doubt.", "r²SCAN+rVV10": 50.8, "PBEsol": 46.9, "LDA": 48.3}, {"member": "Sr", "note": "By formal charges, its ions' shifts give a polarisation in µC/cm² of 7.7 in r²SCAN+rVV10, 9.1 in PBEsol and 9.3 in the LDA. Its own record lists a doubt.", "r²SCAN+rVV10": 58.6, "PBEsol": 55.6, "LDA": 59.2}], "agreement": {"margin": 0.6, "all methods": {"on_each_member's_sign": {"agree": 3, "disagree": 0}, "on_each_pair's_order": {"agree": 3, "disagree": 0}}, "PBEsol against r²SCAN+rVV10": {"on_each_member's_sign": {"agree": 3, "disagree": 0}, "on_each_pair's_order": {"agree": 3, "disagree": 0}, "mean_difference": -3.2, "mean_absolute_difference_as_percent_of_the_mean_size": 6.2, "mean_absolute_difference_in_changes_between_members_as_percent_of_their_mean_size": 10.0}, "LDA against r²SCAN+rVV10": {"on_each_member's_sign": {"agree": 3, "disagree": 0}, "on_each_pair's_order": {"agree": 3, "disagree": 0}, "mean_difference": -0.633, "mean_absolute_difference_as_percent_of_the_mean_size": 2.0, "mean_absolute_difference_in_changes_between_members_as_percent_of_their_mean_size": 25.8}}}, {"quantity": "1000 over the mean static permittivity", "methods_and_checks": ["DFT in VASP at 0 K, in small ordered cells, from structures that the learned potential PET-MAD proposed. Each functional has its own relaxations. A ferroelectric cell's permittivity is that of one frozen domain. So a dopant or strain that makes it more polar can lower it here, and yet raise it at room temperature, by bringing the Curie point nearer. No such permittivity has a check against measurements. Of the checks against measurements that bear on such cells, r²SCAN+rVV10 passed 2 and missed 1, as the members' records say."], "members": [{"member": "Ba", "note": "Its own record lists a doubt.", "r²SCAN+rVV10": 16.3, "PBEsol": 10.8, "LDA": 11.7}, {"member": "Ca", "note": "By formal charges, its ions' shifts give a polarisation in µC/cm² of 15.6 in r²SCAN+rVV10, 16.1 in PBEsol and 16.4 in the LDA. Its own record lists a doubt.", "r²SCAN+rVV10": 35.1, "PBEsol": 31.7, "LDA": 35.8}, {"member": "Sr", "note": "By formal charges, its ions' shifts give a polarisation in µC/cm² of 7.7 in r²SCAN+rVV10, 9.1 in PBEsol and 9.3 in the LDA. Its own record lists a doubt.", "r²SCAN+rVV10": 30.4, "PBEsol": 28.5, "LDA": 33.4}], "agreement": {"margin": 0.5, "all methods": {"on_each_member's_sign": {"agree": 3, "disagree": 0}, "on_each_pair's_order": {"agree": 3, "disagree": 0}}, "PBEsol against r²SCAN+rVV10": {"on_each_member's_sign": {"agree": 3, "disagree": 0}, "on_each_pair's_order": {"agree": 3, "disagree": 0}, "mean_difference": -3.6, "mean_absolute_difference_as_percent_of_the_mean_size": 13.2, "mean_absolute_difference_in_changes_between_members_as_percent_of_their_mean_size": 19.1}, "LDA against r²SCAN+rVV10": {"on_each_member's_sign": {"agree": 3, "disagree": 0}, "on_each_pair's_order": {"agree": 3, "disagree": 0}, "mean_difference": -0.3, "mean_absolute_difference_as_percent_of_the_mean_size": 10.1, "mean_absolute_difference_in_changes_between_members_as_percent_of_their_mean_size": 40.4}}}, {"quantity": "the permittivity between fields of ±1 MV/cm normal to the film", "methods_and_checks": ["DFT in VASP at 0 K, in small ordered cells, from structures that the learned potential PET-MAD proposed. Each functional has its own relaxations. For such cells it has no check against measurements."], "members": [{"member": "Ba", "note": "Its own record lists a doubt.", "r²SCAN+rVV10": 21.4, "PBEsol": 22.8, "LDA": 21.4}, {"member": "Ca", "note": "Its own record lists a doubt.", "r²SCAN+rVV10": 19.6, "PBEsol": 21.3, "LDA": 20.7}, {"member": "Sr", "note": "Its own record lists a doubt.", "r²SCAN+rVV10": 17.1, "PBEsol": 17.9, "LDA": 16.9}], "agreement": {"margin": 0.6, "all methods": {"on_each_member's_sign": {"agree": 3, "disagree": 0}, "on_each_pair's_order": {"agree": 3, "disagree": 0}}, "PBEsol against r²SCAN+rVV10": {"on_each_member's_sign": {"agree": 3, "disagree": 0}, "on_each_pair's_order": {"agree": 3, "disagree": 0}, "mean_difference": 1.3, "mean_absolute_difference_as_percent_of_the_mean_size": 6.7, "mean_absolute_difference_in_changes_between_members_as_percent_of_their_mean_size": 20.9}, "LDA against r²SCAN+rVV10": {"on_each_member's_sign": {"agree": 3, "disagree": 0}, "on_each_pair's_order": {"agree": 3, "disagree": 0}, "mean_difference": 0.3, "mean_absolute_difference_as_percent_of_the_mean_size": 2.2, "mean_absolute_difference_in_changes_between_members_as_percent_of_their_mean_size": 30.2}}}, {"quantity": "the gap, in eV", "methods_and_checks": ["DFT in VASP at 0 K, in small ordered cells, from structures that the learned potential PET-MAD proposed. Each functional has its own relaxations, but for the hybrids and any G₀W₀, which are on the r²SCAN+rVV10 structures. Of the checks against measurements that bear on such cells, HSE06 passed 1 and missed none, as the members' records say."], "members": [{"member": "Ba", "note": "Its own record lists a doubt.", "r²SCAN+rVV10": 3.55, "PBEsol": 3.02, "LDA": 3.02, "HSE06": 4.56, "dielectric-dependent hybrid": 4.97}, {"member": "Ca", "note": "Its own record lists a doubt.", "r²SCAN+rVV10": 4.43, "PBEsol": 3.88, "LDA": 3.88, "HSE06": 5.55, "dielectric-dependent hybrid": 6.1}, {"member": "Sr", "note": "Its own record lists a doubt.", "r²SCAN+rVV10": 4.06, "PBEsol": 3.53, "LDA": 3.56, "HSE06": 5.12, "dielectric-dependent hybrid": 5.69}], "agreement": {"margin": 0.02, "all methods": {"on_each_member's_sign": {"agree": 3, "disagree": 0}, "on_each_pair's_order": {"agree": 3, "disagree": 0}}, "PBEsol against r²SCAN+rVV10": {"on_each_member's_sign": {"agree": 3, "disagree": 0}, "on_each_pair's_order": {"agree": 3, "disagree": 0}, "mean_difference": -0.537, "mean_absolute_difference_as_percent_of_the_mean_size": 13.4, "mean_absolute_difference_in_changes_between_members_as_percent_of_their_mean_size": 2.3}, "LDA against r²SCAN+rVV10": {"on_each_member's_sign": {"agree": 3, "disagree": 0}, "on_each_pair's_order": {"agree": 3, "disagree": 0}, "mean_difference": -0.527, "mean_absolute_difference_as_percent_of_the_mean_size": 13.1, "mean_absolute_difference_in_changes_between_members_as_percent_of_their_mean_size": 5.7}, "HSE06 against r²SCAN+rVV10": {"on_each_member's_sign": {"agree": 3, "disagree": 0}, "on_each_pair's_order": {"agree": 3, "disagree": 0}, "mean_difference": 1.06, "mean_absolute_difference_as_percent_of_the_mean_size": 26.5, "mean_absolute_difference_in_changes_between_members_as_percent_of_their_mean_size": 12.5}, "dielectric-dependent hybrid against r²SCAN+rVV10": {"on_each_member's_sign": {"agree": 3, "disagree": 0}, "on_each_pair's_order": {"agree": 3, "disagree": 0}, "mean_difference": 1.57, "mean_absolute_difference_as_percent_of_the_mean_size": 39.2, "mean_absolute_difference_in_changes_between_members_as_percent_of_their_mean_size": 28.4}}}]}